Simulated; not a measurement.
{"formula": "C14H17N3O3", "space_group": "P-1", "property": "refractive index and optical absorption", "method": {"name": "r²SCAN+rVV10 by independent particles, moved to HSE06's gap, without excitons, local fields, phonons or spin–orbit coupling", "program": "dft", "known_error": "In our tests on three crystals of molecules or rare-gas atoms the refractive index was 6 to 9% too high, partly because their relaxed cells are denser than the measured ones."}, "notes": ["Local fields, which are strong in a molecule or a molecular ion, would lower the index most along its bonds, and can halve the birefringence, though they hardly changed a carbonate's.", "The onsets rest on HSE06's gap, which is too narrow in such crystals, and leave out excitons, which lower a real edge and so take back much of that error, or reverse it. In our two tests, that gap lay 0.3 and 0.4 eV above the measured edge of absorption.", "Coordinates of k are in the reciprocal axes of the conventional cell."], "caution": "Some of these results are doubtful; see the notes after them.", "values": {"refractive_index_at_long_wavelengths": 1.81, "electronic_permittivity": 3.28, "refractive_index_at_589_nm": 1.89, "refractive_index_at_589_nm_by_polarisation": {"at 33° from b": 1.59, "at 23° from a": 1.89, "at 54° from c": 2.16}, "birefringence_at_long_wavelengths": 0.437, "birefringence_at_589_nm": 0.568, "abbe_number": null, "onset_of_direct_absorption_at_1_per_μm_eV": 2.47, "onset_above_band_gap_eV": 0.05, "onset_of_direct_absorption_at_10_per_μm_eV": 3.53, "direct_absorption_at_589_nm_per_μm": 0, "efficiency_of_an_ideal_solar_cell_0.5_μm_thick_by_direct_absorption_percent": 10.0}, "structure": {"cell": {"a": 6.99, "b": 9.62, "c": 10.08, "alpha": 68.04, "beta": 78.22, "gamma": 79.71}, "sites": [["C", "2i", -0.0196, 0.3006, 0.4382], ["C", "2i", 0.0605, 0.0247, 0.663], ["C", "2i", 0.1329, 0.9067, 0.3469], ["C", "2i", 0.1032, 0.8837, 0.7829], ["C", "2i", 0.1683, 0.7714, 0.4575], ["C", "2i", 0.1583, 0.282, 0.8736], ["C", "2i", 0.1819, 0.6289, 0.0286], ["C", "2i", 0.1718, 0.2331, 0.4479], ["C", "2i", 0.2113, 0.0972, 0.5583], ["C", "2i", 0.2799, 0.6973, 0.1083], ["C", "2i", 0.3021, 0.6418, 0.8818], ["C", "2i", 0.3156, 0.8606, 0.0197], ["C", "2i", 0.3102, 0.8084, 0.7922], ["C", "2i", 0.4178, 0.8799, 0.8656], ["H", "2i", 0.0514, 0.594, 0.6471], ["H", "2i", 0.1228, 0.1999, 0.8332], ["H", "2i", 0.1223, 0.4236, 0.0655], ["H", "2i", 0.1595, 0.3913, 0.7873], ["H", "2i", 0.1907, 0.6877, 0.2132], ["H", "2i", 0.1759, 0.9336, 0.0166], ["H", "2i", 0.2525, 0.9597, 0.2684], ["H", "2i", 0.2354, 0.5867, 0.8284], ["H", "2i", 0.3042, 0.2458, 0.9049], ["H", "2i", 0.2898, 0.2889, 0.369], ["H", "2i", 0.3627, 0.0485, 0.5646], ["H", "2i", 0.3893, 0.82, 0.6839], ["H", "2i", 0.4041, 0.8993, 0.0738], ["H", "2i", 0.4192, 0.6271, 0.131], ["H", "2i", 0.4249, 0.9998, 0.8026], ["H", "2i", 0.4504, 0.5856, 0.8965], ["H", "2i", 0.4305, 0.175, 0.1332], ["O", "2i", 0.1627, 0.4784, 0.1186], ["O", "2i", 0.4076, 0.6003, 0.5784], ["O", "2i", 0.4958, 0.7461, 0.3583], ["N", "2i", 0.0191, 0.2933, 0.9998], ["N", "2i", 0.0423, 0.1632, 0.1166], ["N", "2i", 0.3716, 0.7007, 0.4652]], "relaxed_in": "r²SCAN+rVV10", "starting_structure": "a measured one from the Crystallography Open Database"}, "ground_state": {"method": "r²SCAN+rVV10", "program": "dft", "energy_above_hull_meV_per_atom": 279, "magnetic_order": "none"}, "notes_on_the_results": {"notes": ["Every transition is moved up by 0.85 eV, which makes the least direct gap 2.43 eV, as in HSE06. That is also its band gap, to within 0.02 eV.", "The transition across r²SCAN+rVV10's least direct gap, at the zone-boundary point k = (0, 0.5, 0.5), is forbidden or nearly so: its Kane energy 2|p|²/m is under 0.01 eV. The first transition at that point whose mean Kane energy is 1 eV or more lies 1.09 eV higher.", "Some polarisation reaches 1 per μm at 2.45 eV, but from 3.18 to 3.48 eV none does, and only at 4.24 eV do they all. The first polarisation lies at 56° from c and the last at 25° from c, 81° apart. In between, the strongest absorption falls back to 0.00 per μm, at 3.38 eV.", "Up to 9 eV, the mean ε₂, smoothed by 0.1 eV, has 6 peaks, of which the lowest in energy and the most prominent are 0.33 at 2.8 eV, 3.0 at 3.6 eV, 3.0 at 4.3 eV and 2.3 at 5.6 eV.", "The mean index rises by 0.0887 from 656 to 486 nm, for an Abbe number of 10.1, which doesn't count, since the crystal absorbs at or near those wavelengths.", "Sunlight (AM1.5G) offers 7.3 mA/cm² above the band gap of 2.42 eV, of which a film 500 nm thick on a mirror, with no reflection at its front, absorbs 5.2. With only the radiative loss of a perfect absorber with that gap, a film's efficiency would be 10.0%.", "A weaker band lies below the main absorption, and the onset at 1 per μm may be either's.", "The remaining notes are on the crystal's structure and ground state.", "Its volume ends 8% smaller than in the measured structure from which it began. The calculation leaves out thermal and zero-point expansion.", "In our tests on crystals of molecules, so narrow a gap in r²SCAN+rVV10 was typically 25 to 40% narrower than HSE06's, which may itself be too narrow."]}, "run_times": {"this_property": ["HSE06 single point with band energies (74 atoms, 18 k-points, bands at 6 k-points): 71 s on 32 vCPUs (Intel Xeon).", "r²SCAN+rVV10 single point with independent-particle optics (74 atoms, 36 k-points, 267 bands, k·p interpolation between the k-points): 1.8 min on 16 vCPUs (Intel Xeon).", "r²SCAN+rVV10 single point with independent-particle optics (74 atoms, 36 k-points, 1 k-point for the optics, 92 empty bands): 53 s on 16 vCPUs (Intel Xeon).", "Together these used 81 vCPU-minutes."]}}